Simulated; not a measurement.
{"formula": "Sr3Ca3Zn4", "space_group": "Amm2", "property": "optical response and colour of a metal", "method": {"name": "r²SCAN", "program": "dft", "known_error": "In our tests on 21 metals, its reflectance near 633 nm missed the measured one by 4 percentage points in the median, but by 19 to 28 in copper, TiN and AuAl₂, and in an earlier test by 38 in VN."}, "notes": ["The spectrum is that of independent particles, without local fields or spin–orbit coupling. The free electrons' damping isn't calculated, but taken as 0.1 eV. The transitions between bands are smeared by 0.1 eV, and their lifetimes, which would smooth peaks and dips, are left out.", "A reflectance is a flat surface's at normal incidence, and the colour is that of its mirror reflection in daylight. They and ε are means over polarisations. The film is free-standing and has that mean ε, and the sunlight is AM1.5G. The sphere is far smaller than the wavelength, and a value for a range is a mean over photon energy.", "The lowest plasmon is taken as the first energy at which ε₁ rises through zero with an ε₂ under 2, or under 5 if that zero is sharp. The strongest peak of energy loss can lie far higher."], "structure": {"cell": {"a": 4.744, "b": 11.632, "c": 11.622}, "sites": [["Sr", "2a", 0, 0, 0], ["Sr", "4d", 0, 0.1735, 0.3313], ["Ca", "2a", 0, 0, 0.6573], ["Ca", "4e", 0.5, 0.2459, 0.5825], ["Zn", "2b", 0.5, 0, 0.2183], ["Zn", "2b", 0.5, 0, 0.4503], ["Zn", "4e", 0.5, 0.1106, 0.8238]], "relaxed_in": "r²SCAN", "starting_structure": "a calculated one from the Alexandria database"}, "values": {"unscreened_plasma_energy_of_free_electrons_eV": 3.23, "least_unscreened_plasma_energy_over_polarisations_eV": 3.06, "polarisation_of_plasmon_and_onset": "along a", "lowest_plasmon_eV": 3.25, "interband_onset_eV": null, "width_of_clear_window_above_plasmon_eV": 0.0, "reflectance_percent": {"450 nm": 74, "550 nm": 73, "633 nm": 76, "650 nm": 75}, "permittivity_at_633_nm": {"ε1": -11, "ε2": 7.1}, "interband_ε2": {"0.5 eV": 86, "0.75 eV": 48, "1 eV": 33, "1.25 eV": 23, "1.5 eV": 12, "2 eV": 6.4, "3 eV": 1.3, "5 eV": 2.7}, "plasmonic_quality_−ε1/ε2_at_633_nm": 1.6, "colour_CIELAB": {"L*": 89, "a*": 1, "b*": 0, "C*": 1}, "sunlight_absorbed_by_an_opaque_piece_percent": 26, "daylight_through_a_10_nm_film_percent": 51, "width_of_hyperbolic_range_eV": 0.0, "absorption_of_a_small_sphere_in_water_um2_per_um3": {"400 to 700 nm": 66, "700 to 1350 nm": 4.6}, "mean_interband_ε2_from_800_to_2500_nm": 37}, "ground_state": {"method": "r²SCAN", "program": "dft", "energy_above_hull_meV_per_atom": 39, "magnetic_order": "none"}, "notes_on_the_results": {"notes": ["The free electrons' plasma energy is 3.23 eV (3.5 along a, 3.1 along b and 3.1 along c). The plasmon is given for light polarised along a, where the crystal conducts best. With the transitions between bands, the lowest plasmon lies at 3.25 eV, where that polarisation's ε₁ rises through zero and ε₂, with the free electrons' part, is 1.8. By axis, the lowest plasmons are: 3.25 eV along a, none under 8 eV (a zero at 4.67 eV is too damped) along b and none under 8 eV (a zero at 3.83 eV is too damped) along c.", "Up to 8 eV, the mean ε₂ of the transitions between bands has local peaks of 3.2 at 4.0 eV and 3.3 at 5.5 eV. For light polarised along a, the ε₂ of the transitions between bands is already over 1 at 0.3 eV, the lowest energy that is looked at, so no onset is given. It is over 1 at the plasmon, so no clear window, in which it would stay under 1, opens there.", "Between 0.5 and 5 eV, a small sphere of it in water absorbs with its most prominent peak at 3.01 eV, where its cross-section for each volume is 211 μm² per μm³ and ε is −3.5 + 1.2i for the polarisation that absorbs most. The sphere's plasmon needs ε₁ near −3.5 and a small ε₂.", "From 4.59 eV to 5.61 eV, ε₁ is negative for one polarisation and positive for another, and that is the widest of several such stretches. But to count as hyperbolic it has to be larger in size than ε₂ in both, and no such range is 0.05 eV wide. Within that stretch it comes nearest at 4.96 eV, where ε is 0.91 + 2.5i along a, −0.06 + 2.8i along b and −0.47 + 2.8i along c."]}, "run_times": {"this_property": ["r²SCAN single point with independent-particle optics (10 atoms, 180 k-points, 45-point k-mesh for the optics, 173 bands, k·p interpolation between the k-points): 83 s on 4 vCPUs (AMD EPYC)."]}}